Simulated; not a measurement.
{"formula": "Ca2MgSi2O7", "space_group": "P-42_1m", "property": "Seebeck coefficient against doping and temperature", "of": {"carriers": "holes"}, "method": {"name": "Boltzmann equation at a constant relaxation time, on r²SCAN's bands with spin–orbit coupling", "program": "The DFT code and BoltzTraP2 26.3.1"}, "notes": ["BoltzTraP2 interpolated the bands from 84 k-points that symmetry leaves distinct, and misses further points near the edges by about 1 meV.", "Each mass is that of one parabolic band with as many holes and the same conductivity or Seebeck coefficient.", "While one sign of carrier conducts, the coefficient depends on how the relaxation time changes with energy, and not on its length. The second set of values has scattering in proportion to the density of states, which in doped crystals missed measurements by more, nearly always falling short, and sometimes had the wrong sign.", "Doping only moves the Fermi level in the static crystal's bands, which is crude at 10²¹ per cm³. Phonon drag and polarons are left out, and whether the crystal can be so doped or so heated isn't calculated.", "The remaining notes are on the crystal's structure and ground state.", "The gap in r²SCAN is typically 20 to 30% too narrow, by our tests."], "caution": "Some of these results are doubtful; see the notes after them.", "structure": {"cell": {"a": 7.821, "c": 4.984}, "sites": [["Ca", "4e", 0.1682, 0.6682, 0.4956], ["Mg", "2a", 0, 0, 0], ["Si", "4e", 0.3591, 0.8591, 0.0689], ["O", "2c", 0, 0.5, 0.8141], ["O", "4e", 0.3582, 0.8582, 0.7477], ["O", "8f", 0.0819, 0.1847, 0.7813]], "relaxed_in": "r²SCAN", "starting_structure": "a calculated one from the Materials Project"}, "values": {"net_doping_per_cm3": [1e+18, 1e+19, 1e+20, 1e+21], "seebeck_coefficient_microvolt_per_K": {"300 K": [761, 563, 367, 185], "600 K": [833, 634, 436, 239], "900 K": [858, 659, 461, 261]}, "seebeck_coefficient_with_scattering_by_density_of_states_microvolt_per_K": {"300 K": [687, 489, 295, 139], "600 K": [802, 604, 407, 219], "900 K": [841, 643, 444, 248]}, "seebeck_coefficient_by_axis_microvolt_per_K": {"a": {"300 K": [694, 496, 300, 121], "600 K": [809, 611, 414, 229], "900 K": [875, 677, 479, 287]}, "c": {"300 K": [770, 572, 376, 191], "600 K": [835, 636, 438, 239], "900 K": [856, 658, 459, 259]}}, "conductivity_over_relaxation_time_1e18_per_ohm_m_s": {"300 K": [0.0067, 0.067, 0.66, 6.4], "600 K": [0.006, 0.06, 0.6, 5.9], "900 K": [0.0053, 0.053, 0.53, 5.2]}, "conductivity_over_relaxation_time_by_axis_1e18_per_ohm_m_s": {"a": {"300 K": [0.0012, 0.012, 0.12, 0.83], "600 K": [0.00073, 0.0073, 0.072, 0.65], "900 K": [0.00064, 0.0064, 0.064, 0.62]}, "c": {"300 K": [0.018, 0.18, 1.8, 17], "600 K": [0.017, 0.17, 1.6, 16], "900 K": [0.015, 0.15, 1.5, 14]}}, "fermi_level_below_the_valence_band_top_eV": {"300 K": [-0.16, -0.1, -0.04, 0.03], "600 K": [-0.38, -0.26, -0.14, -0.01], "900 K": [-0.62, -0.44, -0.26, -0.07]}, "conductivity_mass_in_electron_masses": {"300 K": [4.2, 4.2, 4.3, 4.4], "600 K": [4.7, 4.7, 4.7, 4.8], "900 K": [5.3, 5.3, 5.3, 5.4]}, "seebeck_mass_in_electron_masses": {"300 K": [7.9, 7.9, 8.0, 8.4], "600 K": [6.9, 6.9, 6.9, 6.7], "900 K": [5.6, 5.6, 5.6, 5.3]}, "highest_power_factor_over_relaxation_time_1e10_W_per_m_K2_s": {"300 K": 22, "600 K": 33, "900 K": 35}, "doping_at_that_power_factor_per_cm3": {"300 K": 1e+21, "600 K": 1e+21, "900 K": 1e+21}, "seebeck_coefficient_at_that_power_factor_microvolt_per_K": {"300 K": 185, "600 K": 239, "900 K": 261}, "gap_of_these_bands_eV": 5.23}, "ground_state": {"method": "r²SCAN", "program": "dft", "energy_above_hull_meV_per_atom": 21, "magnetic_order": "none"}, "notes_on_the_results": {"notes": ["The bands have a gap of 5.23 eV, against a gap of 5.23 eV without spin–orbit coupling.", "Within 0.3 eV of their top, the valence bands have maxima at Z (one valley), at Z (one valley, shared by 2 bands, 0.05 eV lower) and at R (one valley, 0.11 eV lower). Valleys with a barrier of under 15 meV between them count as one.", "The values without an axis are for grains of all orientations side by side. It can conduct under 5% as well in the plane of a and b as it does at best, so the coefficient there is of little use.", "The highest power factor is sought among the dopings of 10¹⁷ to 10²¹ per cm³ that give the coefficient the carriers' own sign, and leave the Fermi level within 0.5 eV of the gap. At 300, 600 and 900 K it is still rising at one of those limits."], "on_the_method": {"known_error": "In our only tests with gaps over 1 eV in r²SCAN, on three oxides and TiCoSb, whose gaps reach 2.2 eV, it fell short of all 14 measured coefficients, typically by a third."}}, "run_times": {"this_property": ["r²SCAN+SOC single point with band energies, 3 runs (24 atoms, 45 k-points): from 39 s (bands at 24 k-points) to 1.7 min (bands at 83 k-points) on 16 vCPUs (AMD EPYC), summing to 3.0 min.", "BoltzTraP2, band interpolation and Boltzmann transport (24 atoms, 36 bands, 84 irreducible k-points): 7 s on 4 vCPUs (Intel Xeon).", "BoltzTraP2, band interpolation and search for valleys (24 atoms, 36 bands, 84 irreducible k-points): 2 s on 4 vCPUs (Intel Xeon).", "Together these used 49 vCPU-minutes."]}}